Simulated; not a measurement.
{"formula": "Rb3NaCu2F9", "space_group": "P-3m1", "property": "refractive index and optical absorption", "method": {"name": "r²SCAN by independent particles, moved to HSE06's gap, without excitons, local fields, phonons or spin–orbit coupling", "program": "dft", "known_error": "We have no test on magnets, and in our tests on 54 other crystals with direct gaps over 1.2 eV, it missed the refractive index measured below the gap by 3% on average."}, "notes": ["In a magnet one shift for all transitions is crude, and those within an ion's own shell, which colour many such crystals, are missing. Its magnetic order, with its orbitals, has less symmetry than the given structure, and so adds to any difference between polarisations. Domains, or warmth, would average that part out.", "HSE06 can hold up moments and open a false gap in a compound of more than divalent copper that is really a metal.", "The onsets share the error of HSE06's gap. In our tests on 44 magnetic insulators of 3d metals, HSE06 missed the measured gap, mostly an edge of absorption, by 0.7 eV on average, and was usually too wide.", "The remaining notes are on the crystal's structure and ground state.", "r²SCAN can choose the wrong magnetic order, or give one to a crystal that really has none."], "caution": "Some of these results are doubtful; see the notes after them.", "values": {"refractive_index_at_long_wavelengths": 2.21, "electronic_permittivity": 5.37, "refractive_index_at_589_nm": 1.31, "refractive_index_at_589_nm_by_polarisation": {"across c": 1.5, "along c": 1.56}, "birefringence_at_long_wavelengths": 1.471, "birefringence_at_589_nm": 1.804, "abbe_number": null, "onset_of_direct_absorption_at_1_per_μm_eV": 1.04, "onset_above_band_gap_eV": 0.06, "onset_of_direct_absorption_at_10_per_μm_eV": 1.04, "direct_absorption_at_589_nm_per_μm": 11, "efficiency_of_an_ideal_solar_cell_0.5_μm_thick_by_direct_absorption_percent": 17.3}, "structure": {"cell": {"a": 5.83, "c": 7.197}, "sites": [["Rb", "1a", 0, 0, 0], ["Rb", "2d", "1/3", "2/3", 0.3443], ["Na", "1b", 0, 0, 0.5], ["Cu", "2d", "1/3", "2/3", 0.843], ["F", "3e", 0.5, 0, 0], ["F", "6i", 0.1779, 0.8221, 0.6903]], "relaxed_in": "r²SCAN", "starting_structure": "a calculated one from the Alexandria database"}, "ground_state": {"method": "r²SCAN", "program": "dft", "energy_above_hull_meV_per_atom": 24, "magnetic_order": "antiferromagnetic"}, "notes_on_the_results": {"notes": ["Every transition is moved up by 0.40 eV, which makes the least direct gap 1.04 eV, as in HSE06. The band gap in HSE06 is 0.98 eV, and without phonons nothing is absorbed between the two.", "The transition across r²SCAN's least direct gap is weak: its Kane energy 2|p|²/m is 0.23 eV, as a mean over polarisations (0.25 across c and 0.21 along c). No transition at that point up to 3.0 eV higher has a mean Kane energy of 1 eV. But absorption is strong just above that gap, so the transition across the least direct gap doesn't describe the edge.", "Some polarisation reaches 1 per μm at 1.04 eV, but from 1.43 to 2.00 eV none does, and only at 2.05 eV do they all. In between, the strongest absorption falls back to 0.00 per μm, at 1.62 eV.", "Up to 8 eV, the mean ε₂, smoothed by 0.1 eV, has peaks of 17 at 1.1 eV, 0.82 at 2.2 eV, 2.5 at 2.9 eV and 2.2 at 5.3 eV.", "Light of 589 nm lies above the direct gap, so the index there is the real part of a complex one, which we haven't tested and which can change fast with the wavelength. The mean index rises by 0.3782 from 656 to 486 nm, for an Abbe number of 0.8, which doesn't count, since the crystal absorbs at or near those wavelengths.", "The mean indices, the absorption, its onsets and the efficiency are from n and k averaged over the three principal polarisations, whose permittivities are the eigenvalues of the complex tensor. The electronic permittivity is the mean of those eigenvalues in the static limit, and so needn't be the mean index squared. At 589 nm the three polarisations have indices of 0.15, 1.85 and 1.95, and coefficients 4πk/λ of 13, 9.5 and 10 per μm. The calculated state has less symmetry than the space group, so the principal polarisations aren't those that the space group singles out, and this spectrum is that of one domain. A figure across c is from ε averaged over that plane. The onsets that are given for single polarisations are for linear ones, which needn't be these. Where the polarisations differ much, a real film or powder can be far from their mean, depending on its grains' size and orientation. For the first polarisation, ε₁ is negative, and a flat face would reflect 65% of the light, so the coefficient says how fast light dies away inside the crystal, and not how much of a beam is absorbed. Strong transitions at lower photon energies push at least one polarisation's ε₁ near or below zero there. Local fields and those transitions' lifetimes would move and weaken that resonance, so the values at this wavelength are only rough.", "Sunlight (AM1.5G) offers 49.4 mA/cm² above the band gap of 0.98 eV, of which a film 500 nm thick on a mirror, with no reflection at its front, absorbs 27.8 by direct transitions. With only the radiative loss of a perfect absorber with that gap, a film's efficiency would be 17.3%.", "At photon energies where a polarisation has a negative ε₁ and an ε₂ under 0.05, it reflects light and hardly absorbs it, so its k counts as zero in the absorption, the onsets and the efficiency. That holds for a uniform film, and for these smeared lines, which have no far tails. Lines with tails could absorb much of that light, and so could a film of very fine grains, unless all three ε₁ are negative. Counting that k would raise the efficiency from 17.3 to 29.1%. Part of the solar current comes from photon energies at which a polarisation has a negative ε₁, and a flat face would reflect over 90% of its light. Leaving those k out would lower the efficiency from 17.3 to 11.1%.", "The order of its spins splits polarisations that the given structure makes alike, so the spread of the onsets is unsure, and the birefringence may owe something to that order.", "The remaining notes are on the crystal's structure and ground state.", "In its magnetic order, a distortion strains the crystal by up to 1.8% and shifts atoms by up to 0.05 Å, which is averaged out in the structure that is given.", "Without a U, the gap in r²SCAN of a compound with moments on an open d shell can be several times too narrow."]}, "run_times": {"this_property": ["HSE06 single point with band energies (30 atoms, 18 k-points, bands at 8 k-points, spin-polarised): 87 s on 16 vCPUs (Intel Xeon).", "PBEsol+U single point (30 atoms, 8 k-points, spin-polarised): 9 s on 4 vCPUs (AMD EPYC).", "HSE06 single point (30 atoms, 18 k-points, spin-polarised): 25 s on 16 vCPUs (Intel Xeon).", "r²SCAN single point with independent-particle optics (30 atoms, 90 k-points, 45-point k-mesh for the optics, 228 bands, k·p interpolation between the k-points, spin-polarised): 1.8 min on 16 vCPUs (Intel Xeon).", "r²SCAN single point with independent-particle optics (30 atoms, 90 k-points, 1 k-point for the optics, 39 empty bands, spin-polarised): 1.9 min on 16 vCPUs (Intel Xeon).", "Together these used 89 vCPU-minutes."]}}